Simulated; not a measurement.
{"formula": "RbCl", "space_group": "Fm-3m", "property": "the gap and the moments in a hybrid functional", "method": {"name": "a hybrid functional, starting from the crystal as relaxed in r²SCAN+rVV10", "program": "dft", "settings": {"hybrid": "r2SCANh"}, "run_in": "r²SCANh", "as_run": ["The DFT code calculated the crystal as relaxed in r²SCAN+rVV10, with no atom moved, in r²SCANh, which has 10% exact exchange at every range, with the rest of exchange and correlation from r²SCAN."], "in_general": "Bands and any moments are made self-consistent in the hybrid from the ground state's magnetic order, with atoms held and without spin–orbit coupling. The less a crystal screens, the more exact exchange it needs. In our tests against 125 nonmagnetic solids' measured gaps, HSE06 was mostly nearer where PBE0 gave under 5 eV, which averaged 0.5 too wide. PBE0 was nearer above. Beyond 6.5 eV both fell short. The DFT code gives the levels and the moments, and our own scripts find the band edges among them."}, "notes": ["The DFT code calculated the crystal as relaxed in r²SCAN+rVV10, with no atom moved, in r²SCANh, which has 10% exact exchange at every range, with the rest of exchange and correlation from r²SCAN."], "structure": {"cell": {"a": 6.547}, "sites": [["Rb", "4a", 0, 0, 0], ["Cl", "4b", 0.5, 0.5, 0.5]], "relaxed_in": "r²SCAN+rVV10", "starting_structure": "a measured one from the Crystallography Open Database"}, "values": {"band_gap_by_r²SCANh_in_eV": 6.34}, "notes_on_the_results": {"notes": ["Band gap (r²SCANh): 6.34 eV, direct, at Γ. r²SCAN+rVV10's own gap is 5.53 eV, and direct."]}, "run_times": {"this_calculation": ["r²SCANh single point (2 atoms, 4×4×4 k-mesh): 6 s on 16 vCPUs (Intel Xeon)."]}}